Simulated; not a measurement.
{"material": "amorphous SiO₂/largely crystalline HfO₂ with an oxide layer of 75% Sn and 25% Ga", "family": "dipole layers between amorphous silica and largely crystalline hafnia", "design": {"dopant": "Sn", "codopant": "Ga", "share": 25}, "added_cations_1e14_per_cm2": {"Ga": 1.81, "Sn": 5.44}, "method": "Learned potentials made this structure. NEP89 quenched the two films, and PET-MAD relaxed them, and then, with every mass set to 25 u, melted the middle of the stack at 5000 K, held it at 3200 K for 4.5 ps, cooled it to 1400 K in 9 ps and then to 100 K, and relaxed it. r²SCAN at 500 eV (PAW, Γ point, dipole correction) then relaxed it for up to 12 steps, towards 0.12 eV/Å. Atoms tagged 0 stayed where the potentials put them, and those tagged 2 moved as one body. The undoped stacks' and crystalline oxides' values were calculated beforehand in the DFT code, with the same PAW files. A threshold shift is the vacuum step of a blank, which is the same stack with a layer of HfO₂, less this stack's.", "check_against_measurements": "This method missed its check: for six elements, differences between mean shifts were 0.32 V off, where 0.25 was allowed and predicting no change gives 0.44. That supports a large change's direction, and not its size. The other quantities are unchecked. No measured shift was compared for Ga. No measured shift was compared for Sn.", "limits": "There is no silicon channel, gate metal or fixed charge, and the layer was put at the interface by hand. The potentials have no explicit long-range electrostatics. PET-MAD's energies favour large dipoles more than r²SCAN's do, so it probably exaggerates differences between layers. The slab's free faces can set its gap. The melt's height is fixed by an assumed volume for each oxide, which the added thickness mostly repeats.", "note": "This is one small glass. Its step scatters from glass to glass by 0.6 to 1.2 V, depending on the layer, so only the mean of many is a prediction. A state's shares are as the DFT code divides it among the atoms, and another division would give other shares.", "zero_of_the_shifts": "The blank only adds HfO₂ to HfO₂, which should shift nothing, yet its vacuum step lies 0.26 ± 0.05 V from that of the stack with no layer, for an unknown cause. So the zero of these shifts is unsure by about that much, and those from the blank were mostly more negative than the measured ones.", "threshold_shift_of_all_cells_V": {"mean": 0.114, "standard_error": 0.069, "cells": 120, "mean_from_the_stack_with_no_layer": 0.375}, "r2SCAN": {"vacuum_step_hafnia_less_silica_eV": -1.1, "slab_gap_eV": 2.787, "highest_filled_state_shares": {"O": 0.95, "Si": 0.0, "Hf": 0.05, "Sn": 0.0, "Ga": 0.0}, "lowest_empty_state_shares": {"O": 0.6, "Si": 0.02, "Hf": 0.05, "Sn": 0.3, "Ga": 0.03}, "threshold_shift_V": 0.216, "largest_force_left_eV_per_angstrom": 0.077, "dopants": {"Ga": {"effective_coordination_number": 3.95, "oxygen_bond_angstrom": 1.868, "share_of_its_oxygens_on_Si": 0.0, "share_of_its_oxygens_on_Hf": 0.57}, "Sn": {"effective_coordination_number": 4.69, "oxygen_bond_angstrom": 2.007, "share_of_its_oxygens_on_Si": 0.21, "share_of_its_oxygens_on_Hf": 0.58}}, "Si_O_Si_bridges": 45, "oxygens_on_one_Si": 6, "O_O_bonds": 0}, "structure_from_the_learned_potentials": {"cell_angstrom": [10.5, 10.5, 29.0], "elements": "O Si O O O O Si O O O Si O O Si O O Si Si Si O O Si O O O Si Si O Si O O O Si O O Si Si O O Si O Si O Si O O O O Si Si O O Si O O Si O O Si O O O O O O O Si O O O Si O O O Hf O O O O O Hf O O Hf O O Hf O O O Hf O O O Hf O O O Hf O Hf O O O O O O O O O O O Hf O O Hf Hf Hf O O Hf O O Hf Hf Hf Hf Hf Hf Hf O O O Hf Hf Hf O O O O O O Hf O O O O O O Sn Sn Sn O Sn O Sn O O O O Ga O O Sn O O Ga", "tags": "01001000101100110111010010110011010010011000100000010010000101110110111111221222111211221221211221211122211212222211212222212122211111112111121211111111111111111111111", "positions_angstrom": [[7.891, 5.193, 6.343], [9.277, 1.819, 10.462], [6.822, 0.282, 8.073], [1.609, 0.13, 8.024], [2.122, 1.134, 10.161], [0.536, 1.276, 5.902], [8.693, 3.921, 7.008], [8.406, 7.182, 8.045], [3.305, 9.207, 12.386], [0.491, 7.145, 7.937], [8.797, 4.726, 10.119], [7.787, 1.699, 9.887], [2.058, 3.404, 5.394], [9.74, 7.282, 8.983], [9.708, 6.1, 10.101], [6.956, 8.993, 10.053], [4.563, 2.6, 8.282], [2.379, 8.21, 11.513], [2.064, 5.306, 11.702], [7.31, 5.156, 10.554], [5.439, 8.671, 7.777], [9.928, 9.365, 11.151], [3.94, 5.146, 5.255], [1.858, 6.798, 5.664], [2.451, 5.382, 10.086], [4.308, 0.776, 5.953], [5.985, 5.907, 11.15], [0.9, 8.888, 11.628], [6.03, 9.64, 8.927], [7.02, 7.79, 5.87], [6.547, 9.989, 12.505], [2.026, 0.619, 13.906], [7.302, 1.797, 8.339], [9.817, 8.775, 9.633], [4.41, 7.724, 5.509], [0.564, 7.515, 6.341], [7.132, 8.746, 11.663], [9.622, 7.086, 5.713], [4.414, 2.258, 5.205], [3.758, 1.057, 10.428], [9.684, 0.504, 11.355], [1.221, 1.483, 8.826], [6.127, 2.892, 8.38], [3.434, 6.524, 5.991], [5.319, 5.002, 12.27], [3.928, 3.719, 7.327], [5.436, 10.142, 5.596], [4.317, 1.161, 7.545], [8.194, 6.815, 6.464], [3.628, 3.622, 5.739], [8.135, 2.38, 7.055], [2.471, 6.782, 12.287], [0.884, 2.815, 6.323], [3.536, 6.479, 7.601], [10.183, 1.631, 9.151], [1.424, 10.497, 6.402], [8.848, 4.271, 8.568], [2.868, 0.084, 5.665], [5.616, 8.594, 6.16], [9.378, 3.388, 10.954], [0.703, 9.109, 6.083], [6.419, 7.312, 11.9], [0.51, 5.135, 12.192], [4.757, 10.399, 9.805], [10.112, 3.799, 6.234], [4.116, 2.519, 9.815], [3.456, 6.486, 9.297], [1.507, 2.741, 7.839], [4.961, 6.223, 9.888], [8.733, 8.648, 11.984], [3.398, 0.097, 13.208], [2.898, 7.915, 9.973], [2.728, 4.062, 12.503], [5.405, 5.931, 17.83], [10.159, 0.478, 22.266], [8.411, 9.862, 21.979], [3.265, 0.662, 20.078], [6.659, 9.54, 23.791], [8.41, 7.138, 21.787], [8.406, 1.889, 21.78], [3.096, 10.018, 18.174], [1.833, 9.246, 16.715], [8.668, 3.132, 18.182], [4.908, 8.393, 23.368], [10.036, 5.966, 20.182], [6.759, 5.762, 20.047], [1.407, 8.394, 23.372], [1.407, 4.616, 21.982], [8.24, 0.617, 17.85], [4.908, 9.863, 21.976], [8.408, 3.14, 23.366], [6.713, 0.566, 20.083], [8.409, 4.614, 21.979], [3.307, 3.101, 19.34], [8.396, 7.094, 19.649], [3.159, 1.847, 23.735], [3.163, 7.098, 23.744], [1.221, 10.404, 18.836], [6.658, 5.727, 22.27], [3.832, 8.341, 18.784], [10.307, 9.708, 17.568], [0.942, 7.171, 18.262], [4.906, 4.615, 21.98], [6.655, 7.099, 23.739], [6.657, 1.848, 23.733], [3.206, 5.861, 20.14], [2.26, 5.216, 17.396], [4.904, 7.14, 21.784], [8.847, 8.82, 18.715], [4.906, 1.889, 21.779], [10.154, 1.846, 23.738], [1.408, 9.864, 21.979], [3.158, 0.478, 22.264], [1.405, 7.142, 21.789], [10.102, 1.112, 20.177], [8.316, 1.812, 19.664], [8.41, 8.392, 23.37], [1.364, 5.508, 19.335], [3.157, 9.54, 23.792], [1.404, 1.891, 21.782], [4.907, 3.14, 23.365], [10.16, 9.539, 23.795], [10.155, 7.097, 23.748], [1.585, 7.176, 16.428], [10.158, 5.73, 22.273], [1.491, 1.861, 19.644], [1.406, 3.142, 23.368], [6.66, 0.476, 22.264], [3.157, 5.73, 22.272], [6.727, 9.718, 18.299], [8.322, 6.068, 17.873], [10.457, 2.987, 14.969], [3.462, 7.219, 15.753], [6.947, 4.416, 18.21], [4.908, 6.922, 19.614], [4.973, 1.952, 19.566], [6.657, 4.288, 23.793], [6.687, 3.133, 19.798], [4.507, 0.113, 14.396], [0.761, 3.61, 19.176], [6.522, 8.244, 19.627], [10.157, 4.287, 23.795], [1.523, 1.745, 15.422], [3.156, 4.288, 23.795], [8.331, 4.607, 13.405], [5.0, 0.422, 18.135], [7.835, 0.882, 15.037], [3.933, 1.152, 12.055], [0.003, 5.945, 15.403], [4.298, 3.958, 13.639], [5.388, 6.957, 16.07], [6.275, 0.832, 13.908], [7.554, 3.801, 16.147], [8.693, 2.117, 16.344], [5.888, 2.771, 13.817], [3.401, 3.594, 17.289], [2.412, 1.728, 17.291], [7.312, 6.532, 15.32], [10.386, 0.924, 16.421], [3.06, 3.215, 15.224], [8.911, 6.766, 16.233], [5.298, 3.188, 17.718], [10.011, 8.234, 16.228], [10.189, 4.663, 13.894], [6.156, 8.672, 16.742], [5.219, 5.122, 15.015], [7.021, 4.707, 14.627]]}, "structure_after_r2SCAN": {"cell_angstrom": [10.5, 10.5, 29.0], "elements": "O Si O O O O Si O O O Si O O Si O O Si Si Si O O Si O O O Si Si O Si O O O Si O O Si Si O O Si O Si O Si O O O O Si Si O O Si O O Si O O Si O O O O O O O Si O O O Si O O O Hf O O O O O Hf O O Hf O O Hf O O O Hf O O O Hf O O O Hf O Hf O O O O O O O O O O O Hf O O Hf Hf Hf O O Hf O O Hf Hf Hf Hf Hf Hf Hf O O O Hf Hf Hf O O O O O O Hf O O O O O O Sn Sn Sn O Sn O Sn O O O O Ga O O Sn O O Ga", "tags": "01001000101100110111010010110011010010011000100000010010000101110110111111221222111211221221211221211122211212222211212222212122211111112111121211111111111111111111111", "positions_angstrom": [[7.891, 5.193, 6.343], [9.292, 1.777, 10.433], [6.822, 0.282, 8.073], [1.609, 0.13, 8.024], [2.128, 1.141, 10.16], [0.536, 1.276, 5.902], [8.693, 3.921, 7.008], [8.406, 7.182, 8.045], [3.441, 9.096, 12.28], [0.491, 7.145, 7.937], [8.845, 4.704, 10.114], [7.791, 1.686, 9.887], [2.058, 3.404, 5.394], [9.74, 7.282, 8.983], [9.713, 6.104, 10.095], [6.982, 8.946, 10.003], [4.563, 2.6, 8.282], [2.417, 8.145, 11.466], [2.172, 5.231, 11.596], [7.344, 5.099, 10.504], [5.439, 8.671, 7.777], [9.976, 9.34, 11.15], [3.94, 5.146, 5.255], [1.858, 6.798, 5.664], [2.604, 5.31, 10.01], [4.308, 0.776, 5.953], [6.028, 5.881, 11.03], [0.952, 8.855, 11.624], [6.03, 9.64, 8.927], [7.02, 7.79, 5.87], [6.52, 9.89, 12.408], [2.109, 0.41, 13.735], [7.302, 1.797, 8.339], [9.844, 8.772, 9.63], [4.41, 7.724, 5.509], [0.564, 7.515, 6.341], [7.175, 8.67, 11.601], [9.622, 7.086, 5.713], [4.414, 2.258, 5.205], [3.765, 1.04, 10.397], [9.719, 0.478, 11.34], [1.221, 1.483, 8.826], [6.127, 2.892, 8.38], [3.434, 6.524, 5.991], [5.247, 4.936, 12.032], [3.928, 3.719, 7.327], [5.436, 10.142, 5.596], [4.317, 1.161, 7.545], [8.194, 6.815, 6.464], [3.628, 3.622, 5.739], [8.135, 2.38, 7.055], [2.501, 6.709, 12.224], [0.884, 2.815, 6.323], [3.536, 6.479, 7.601], [10.171, 1.574, 9.109], [1.424, 10.497, 6.402], [8.848, 4.271, 8.568], [2.868, 0.084, 5.665], [5.616, 8.594, 6.16], [9.441, 3.342, 10.894], [0.703, 9.109, 6.083], [6.488, 7.229, 11.851], [0.597, 5.029, 11.933], [4.761, 10.38, 9.788], [10.112, 3.799, 6.234], [4.123, 2.512, 9.815], [3.521, 6.48, 9.251], [1.507, 2.741, 7.839], [5.059, 6.294, 9.769], [8.769, 8.618, 11.961], [3.529, -0.03, 13.113], [2.899, 7.869, 9.922], [2.748, 3.987, 12.469], [5.697, 5.688, 17.442], [10.503, 0.182, 21.839], [8.755, 9.566, 21.552], [3.62, 0.393, 19.648], [7.003, 9.244, 23.364], [8.754, 6.843, 21.36], [8.75, 1.593, 21.352], [3.434, 9.769, 17.741], [2.116, 9.031, 16.307], [9.015, 2.918, 17.819], [5.252, 8.097, 22.941], [10.349, 5.683, 19.752], [7.088, 5.488, 19.634], [1.752, 8.098, 22.944], [1.751, 4.32, 21.554], [8.506, 0.382, 17.46], [5.252, 9.567, 21.549], [8.752, 2.844, 22.938], [7.04, 0.285, 19.678], [8.753, 4.318, 21.552], [3.671, 2.863, 19.023], [8.715, 6.835, 19.242], [3.503, 1.551, 23.308], [3.507, 6.803, 23.317], [1.588, 10.082, 18.488], [7.002, 5.432, 21.843], [4.192, 8.098, 18.344], [10.629, 9.46, 17.251], [1.245, 6.987, 17.862], [5.25, 4.319, 21.553], [6.999, 6.804, 23.312], [7.001, 1.552, 23.306], [3.531, 5.613, 19.711], [2.572, 5.022, 16.999], [5.248, 6.844, 21.357], [9.157, 8.58, 18.354], [5.25, 1.593, 21.352], [10.499, 1.55, 23.311], [1.752, 9.568, 21.551], [3.502, 0.182, 21.837], [1.749, 6.846, 21.362], [10.44, 0.846, 19.715], [8.643, 1.549, 19.258], [8.754, 8.096, 22.943], [1.675, 5.303, 18.921], [3.501, 9.244, 23.364], [1.749, 1.595, 21.354], [5.251, 2.844, 22.938], [10.504, 9.243, 23.368], [10.5, 6.801, 23.32], [1.848, 6.98, 16.014], [10.502, 5.434, 21.846], [1.832, 1.595, 19.215], [1.75, 2.846, 22.94], [7.004, 0.181, 21.836], [3.501, 5.434, 21.845], [7.038, 9.462, 17.914], [8.612, 5.845, 17.464], [10.629, 2.787, 14.712], [3.731, 7.044, 15.337], [7.249, 4.178, 17.844], [5.228, 6.675, 19.21], [5.313, 1.678, 19.165], [7.001, 3.992, 23.366], [7.02, 2.858, 19.4], [4.609, 0.042, 14.33], [1.161, 3.37, 18.717], [6.85, 7.968, 19.217], [10.501, 3.991, 23.368], [1.744, 1.602, 15.202], [3.5, 3.992, 23.368], [8.497, 4.396, 13.112], [5.341, 0.182, 17.705], [8.1, 0.757, 14.694], [3.991, 1.108, 12.015], [0.236, 5.741, 15.062], [4.436, 3.781, 13.413], [5.636, 6.756, 15.707], [6.395, 0.718, 13.818], [7.812, 3.566, 15.82], [9.001, 1.922, 16.018], [6.07, 2.637, 13.5], [3.707, 3.404, 17.014], [2.709, 1.5, 17.022], [7.542, 6.31, 14.956], [10.68, 0.739, 16.191], [3.302, 3.001, 14.985], [9.147, 6.608, 15.838], [5.603, 2.947, 17.336], [10.267, 8.06, 15.836], [10.344, 4.444, 13.613], [6.46, 8.46, 16.322], [5.424, 4.893, 14.761], [7.202, 4.469, 14.342]]}, "run_times": ["melt and quench of 2 cells with the learned potential PET-MAD, 64 runs (167 atoms): 2,105 to 6,058 s each on 4 vCPUs (AMD EPYC, Intel Xeon).", "r²SCAN relaxation, 128 runs (167 atoms): 113 to 1,350 s each on 16 vCPUs (AMD EPYC, Intel Xeon).", "HSE06 single point, 4 runs (167 atoms): 551 to 1,048 s each on 16 vCPUs (Intel Xeon)."]}